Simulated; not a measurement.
{"formula": "CsTi3Bi5", "space_group": "P6/mmm", "property": "relaxed structure and ground state", "method": {"name": "rVV10", "program": "VASP 6.6.1", "in_general": "The crystal is relaxed with density functional theory in VASP, a plane-wave PAW code, using rVV10, a nonlocal van der Waals functional, with spin. DFT starts from a learned potential's guess (PET-MAD or PET-OMat) where that lies near the starting structure, and from the starting structure too where the guess goes far. A few collinear magnetic orders are tried wherever a moment survives, and the relaxation keeps the starting symmetry unless such an order lowers it. All this is at 0 K, for perfectly ordered crystals, without zero-point energy, spin–orbit coupling or a Hubbard U. VASP gives the energies, forces and stresses, and our own optimiser moves the atoms and the cell, with the stress corrected for the finite cutoff."}, "values": {"volume_Å3_per_atom": 31.19, "density_g_per_cm3": 7.82, "formation_energy_eV_per_atom": -0.275, "band_gap_eV": 0.0, "magnetic_order": "none"}, "structure": {"cell": {"a": 5.866, "c": 9.421}, "sites": [["Cs", "1a", 0, 0, 0], ["Ti", "3g", 0.5, 0, 0.5], ["Bi", "1b", 0, 0, 0.5], ["Bi", "4h", "1/3", "2/3", 0.2375]], "relaxed_in": "rVV10", "starting_structure": "a calculated one from the Open Quantum Materials Database", "before_relaxation": {"space_group": "P6/mmm", "cell": {"a": 5.799, "c": 9.372}, "sites": [["Cs", "1a", 0, 0, 0], ["Ti", "3g", 0.5, 0, 0.5], ["Bi", "1b", 0, 0, 0.5], ["Bi", "4h", "1/3", "2/3", 0.2387]]}}, "notes_on_the_results": {"notes": ["Relaxed CsTi₃Bi₅: space group P6/mmm, 9 atoms in the primitive cell, 31.19 Å³ per atom, 7.82 g/cm³", "Neighbours: Cs has 14 Bi (12 at 4.06 and 2 at 4.71 Å). Ti has 4 Ti at 2.93 Å and 6 Bi (2 at 2.93 and 4 at 3.00 Å). Bi1 has 6 Ti at 2.93 Å, 12 Bi at 4.19 Å and 2 Cs at 4.71 Å. Bi2 has 3 Ti at 3.00 Å, 3 Bi at 3.39 Å and 3 Cs at 4.06 Å.", "Formation energy: −0.275 eV per atom, from bcc Cs (space group Im-3m), hcp Ti (space group P6_3/mmc) and rhombohedral Bi (space group R-3m).", "Magnetism: no moments. No lower state came from starting with parallel spins.", "Band gap (rVV10): none, so it is a metal. The density of states at the Fermi level, averaged over about 0.1 eV, is 0.67 per eV per atom."]}, "run_times": {"this_calculation": ["The learned potential PET-MAD, first guess at the structure, which DFT may not use (9 atoms): 19 s on 4 vCPUs (AMD EPYC).", "VASP, rVV10 single point, 4 runs (9 atoms): from 1.7 min (32 k-points, spin-polarised, light settings) to 4.6 min (144 k-points, light settings) on 16 vCPUs (AMD EPYC), summing to 12 min.", "The learned potential PET-OMat, finite-difference Hessian to precondition DFT's relaxation, 2 runs (9 atoms): 8 to 9 s each on 4 vCPUs (Intel Xeon).", "VASP, rVV10 relaxation, 2 runs (9 atoms): 6.1 min (75 k-points, 5 steps) and 7.2 min (245 k-points, 3 steps) on 16 vCPUs (AMD EPYC).", "VASP, rVV10 single point with band energies (9 atoms, 245 k-points, bands at 60 k-points): 5.5 min on 16 vCPUs (AMD EPYC).", "Together these used 8.1 vCPU-hours."]}}